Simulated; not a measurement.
{"formula": "Sr4Te3Se", "space_group": "P2/c", "property": "dielectric response", "method": {"name": "r²SCAN perturbation theory for the field, and r²SCAN+rVV10 finite displacements for the vibrations, at 0 K", "program": "dft", "known_error": "In our tests against measurements, in r²SCAN, electronic permittivities of main-group and closed-shell compounds were typically 4% too high (65 crystals), and static ones under 20 were 4% off (85, mostly measured at room temperature)."}, "notes": ["The indices and the reflectance, at normal incidence, hold well below the gap and above the vibrations, and the polarisability is by Clausius and Mossotti's relation. A single permittivity is a mean over directions, and the single index and the reflectance follow from the mean electronic permittivity. The principal indices are listed lowest first, and the birefringence is their spread.", "Tensors have x along a and y in the plane of a and b, and a Born tensor is that of the atom at its site's listed position, with a row for each direction of the field. An element's sites are numbered in the structure's order.", "The listed frequencies are harmonic, at Γ and transverse, with each degenerate set given once. Stability away from Γ wasn't calculated.", "The values leave out spin–orbit coupling.", "The remaining notes are on the crystal's structure and ground state.", "The gap in r²SCAN+rVV10 is typically 20 to 30% too narrow, by our tests.", "With spin–orbit coupling a gap in r²SCAN+rVV10 is usually too narrow, so it needn't be nearer the real one than the gap without."], "structure": {"cell": {"a": 8.043, "b": 9.288, "c": 8.033, "beta": 109.49}, "sites": [["Sr", "4g", 0.2538, 0.132, 0.0073], ["Sr", "4g", 0.2621, 0.3814, 0.4977], ["Te", "2e", 0, 0.1258, 0.25], ["Te", "2e", 0, 0.624, 0.25], ["Te", "2f", 0.5, 0.8739, 0.25], ["Se", "2f", 0.5, 0.3772, 0.25]], "relaxed_in": "r²SCAN+rVV10", "starting_structure": "a calculated one from the Alexandria database"}, "values": {"static_permittivity": 10.5, "electronic_permittivity": 5.23, "ionic_permittivity": 5.26, "refractive_index": 2.29, "principal_refractive_indices": [2.286, 2.287, 2.288], "birefringence": 0.002, "reflectance_below_the_gap": 0.153, "electronic_polarisability_Å3_per_formula_unit": 39.5, "static_permittivity_tensor": [[10.5, 0, 0], [0, 10.5, 0], [0, 0, 10.5]], "electronic_permittivity_tensor": [[5.23, 0, 0], [0, 5.23, 0], [0, 0, 5.24]], "born_charges_e": [{"site": "Sr1", "mean": 2.35, "tensor": [[2.37, -0.02, -0.03], [-0.02, 2.32, -0.03], [-0.03, -0.03, 2.35]]}, {"site": "Sr2", "mean": 2.37, "tensor": [[2.35, -0.02, 0.03], [-0.02, 2.39, -0.03], [0.03, -0.03, 2.36]]}, {"site": "Te1", "mean": -2.32, "tensor": [[-2.36, 0, 0.03], [0, -2.3, 0], [0.02, 0, -2.31]]}, {"site": "Te2", "mean": -2.31, "tensor": [[-2.3, 0, -0.04], [0, -2.32, 0], [-0.04, 0, -2.3]]}, {"site": "Te3", "mean": -2.3, "tensor": [[-2.28, 0, 0.01], [0, -2.31, 0], [0.01, 0, -2.3]]}, {"site": "Se", "mean": -2.5}], "infrared_active_frequencies_cm-1": [59, 70, 70, 85, 93, 93, 94, 94, 101, 108, 109, 114, 117, 118, 120, 124, 139, 139, 141, 142, 157], "permittivity_that_each_adds": [0.01, 0.02, 0.02, 0.01, 0.1, 0.0, 0.09, 0.04, 0.19, 0.07, 0.13, 0.41, 0.37, 0.72, 0.99, 0.67, 0.26, 0.5, 0.44, 0.22, 0.01], "other_optical_frequencies_cm-1": [53, 53, 59, 71, 71, 79, 85, 93, 95, 95, 96, 105, 109, 109, 117, 117, 121, 121, 127, 140, 141, 141, 143, 157], "highest_polar_longitudinal_frequency_cm-1": 178}, "ground_state": {"method": "r²SCAN+rVV10", "program": "dft", "energy_above_hull_meV_per_atom": 16, "magnetic_order": "none"}, "notes_on_the_results": {"notes": ["Of the 5.26 that the ions add to the mean permittivity, 0.99 comes from the vibration at 120 cm⁻¹ (kinetic energy 55% Se and 37% Sr), 0.72 from that at 118 cm⁻¹ (64% Sr and 32% Se) and 0.67 from that at 124 cm⁻¹ (71% Se and 20% Sr). The lowest vibration that adds 0.1 or more is at 101 cm⁻¹ (88% Te), and adds 0.19. The polar vibrations' mean frequency, weighted by what each adds and taken over inverse squares, is 121 cm⁻¹.", "The lowest optical vibration's kinetic energy is 55% Te and 41% Sr, and the highest one's 99% Sr.", "The structure's symmetry forbids piezoelectricity."]}, "run_times": {"this_property": ["r²SCAN+rVV10 finite-difference Γ-point phonons with their ground state (16 atoms, 36 k-points): 2.6 min on 16 vCPUs (AMD EPYC).", "r²SCAN DFPT permittivity and Born charges with their ground state (16 atoms, 36 k-points, further k-points of its own for the field's response): 75 s on 16 vCPUs (AMD EPYC).", "Together these used 62 vCPU-minutes."]}}